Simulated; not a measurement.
{"formula": "La2HfIn9", "space_group": "P4/mmm", "property": "orbital make-up of the electronic states", "method": {"name": "r²SCAN, with Löwdin's projections of the states", "program": "our DFT code", "known_error": "In our tests on 61 crystals, our DFT code and VASP agreed within 0.05 eV on a centre and 1 point on a share nine times in ten, but another choice of orbitals often changes a share by 10 to 60% of itself, and typically moves a centre by 0.1 eV, or by 0.3 for an early metal's d and 0.7 for a metal's p."}, "notes": ["Our DFT code projects the states on free atoms' orbitals, made orthogonal by Löwdin's method, and our own script averages over energy, so counts and shares are approximate.", "A shell's centre is the mean energy of the middle 80% of its filled states, over all its element's atoms, and its marks are the means around their 10% and 90% points. Its count includes its share of the bonds, so a formally empty shell has one too.", "Energies are from the Fermi level, and states are counted down to −12 eV, or −17 for La 5d, Hf 5d, In 5s and In 5p. A shell may have gaps between its marks, so its centre is a mean and needn't be a level. Weight in a distant band can pull a mark far out, and the centre too.", "Densities of states are of both spins, and are converged to about 5%, except beside narrow peaks and in dips. Those at the Fermi level are averaged over about 0.1 eV, so beside a steep edge they take in its tail.", "The rest of the states lies in shells that aren't named, such as most elements' outer s, or in no orbital, as between the atoms. Most metals' empty p shells aren't projected on, so their neighbours' counts and shares take in part of that weight.", "The d shell of La is wide enough to take in part of the neighbours' states, so its weight in the filled states and at the Fermi level can be too high.", "The f shell of La is empty in the free atom, so its count is mixed in from other states, and its weight in the filled states and at the Fermi level depends much on the projection.", "These states are calculated without spin–orbit coupling, which would split Hf 5d and In 5p."], "values": {"filled_shells": {"La 5d": {"electrons_per_atom": 2.5, "centre_eV": -2.19, "lower_mark_eV": -5.8, "upper_mark_eV": -0.5}, "La 4f": {"electrons_per_atom": 0.1, "centre_eV": -1.14, "lower_mark_eV": -3.8, "upper_mark_eV": -0.1}, "Hf 5d": {"electrons_per_atom": 3.1, "centre_eV": -2.1, "lower_mark_eV": -5.6, "upper_mark_eV": -0.4}, "In 5s": {"electrons_per_atom": 1.1, "centre_eV": -5.33, "lower_mark_eV": -8.2, "upper_mark_eV": -1.9}, "In 5p": {"electrons_per_atom": 1.9, "centre_eV": -2.98, "lower_mark_eV": -7.1, "upper_mark_eV": -0.7}}, "states_at_the_fermi_level_per_eV_per_atom": 0.4, "mean_states_per_eV_per_atom_in_ranges_from_the_fermi_level": {"−1.5 to 0 eV": 0.53, "−0.3 to 0 eV": 0.42, "0 to 0.3 eV": 0.43, "0 to 1.5 eV": 0.56}, "shares_at_the_fermi_level_percent": {"In 5p": 42, "La 5d": 20, "Hf 5d": 15, "In 5s": 14, "La 4f": 5, "the rest": 4}, "states_at_the_fermi_level_per_eV_per_atom_of_its_element": {"La 5d": 0.49, "La 4f": 0.11, "Hf 5d": 0.74, "In 5s": 0.074, "In 5p": 0.23}}, "structure": {"cell": {"a": 4.684, "c": 13.886}, "sites": [["La", "2g", 0, 0, 0.3236], ["Hf", "1a", 0, 0, 0], ["In", "1c", 0.5, 0.5, 0], ["In", "2e", 0, 0.5, 0.5], ["In", "2h", 0.5, 0.5, 0.33], ["In", "4i", 0, 0.5, 0.1524]], "relaxed_in": "r²SCAN", "starting_structure": "a calculated one, made by putting other elements into a structure from the Materials Project or the Crystallography Open Database and relaxing it with the learned potential PET-OMat"}, "ground_state": {"method": "r²SCAN", "program": "our DFT code", "energy_above_hull_meV_per_atom": 32, "magnetic_order": "none"}, "notes_on_the_results": {"notes": ["Within 1.5 eV of the Fermi level the density of states, per eV and atom and averaged over about 0.1 eV, is highest (0.80) at −1.30 eV. It stays above half of that from −2.38 to −0.93 eV, which reaches beyond those 1.5 eV. Within 1.5 eV of the Fermi level it is lowest (0.37) at +0.05 eV."]}, "run_times": {"this_property": ["Our DFT code, r²SCAN single point with density of states (12 atoms, 192 k-points, 980-point k-mesh for the density of states): 25 s on 16 vCPUs (AMD EPYC)."]}}